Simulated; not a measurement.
{"formula": "Sb5O7I", "space_group": "P2_1/c", "property": "an insulator's quasiparticle gap, as photoemission measures it", "method": {"name": "G₀W₀, starting from the crystal as relaxed in r²SCAN+rVV10", "program": "dft", "settings": {"start": "r²SCAN"}, "as_run": ["G₀W₀ from r²SCAN, by the DFT code, on the structure that r²SCAN+rVV10 relaxed in the DFT code, with the screening's full dependence on frequency and without spin–orbit coupling or phonons."], "by_quantity": ["band gap, least direct gap: G₀W₀ from r²SCAN"], "in_general": "One step of many-body perturbation theory corrects a starting functional's band edges for screened exchange and correlation. Excitons, phonons and spin–orbit coupling, which usually lower absorption edges, are left out. Started from r²SCAN it averaged 0.1 eV above 24 simple solids' measured gaps, and started from HSE06 0.3, scattering by 0.2. From r²SCAN, shallow filled d levels left gaps too narrow, by 1.4 eV in CuCl and 0.5 in ZnO, probably partly because our basis is incomplete. The DFT code calculates the quasiparticle levels. Our own scripts extrapolate them in plane waves and k-points, interpolate the corrections onto the crystal's denser bands, and for heavy atoms may estimate spin–orbit coupling from its effect in r²SCAN."}, "notes": ["G₀W₀ from r²SCAN, by the DFT code, on the structure that r²SCAN+rVV10 relaxed in the DFT code, with the screening's full dependence on frequency and without spin–orbit coupling or phonons."], "caution": "Some of these results are doubtful; see the notes after them.", "values": {"band_gap_by_G₀W₀_from_r²SCAN_in_eV": 4.25, "least_direct_gap_by_G₀W₀_from_r²SCAN_in_eV": 4.29, "excess_of_the_least_direct_gap_over_the_band_gap_by_G₀W₀_from_r²SCAN_in_eV": 0.03}, "structure": {"cell": {"a": 6.77, "b": 12.652, "c": 13.475, "beta": 121.19}, "sites": [["Sb", "4e", 0.0424, 0.2363, 0.0963], ["Sb", "4e", 0.3268, 0.241, 0.4332], ["Sb", "4e", 0.3263, 0.5506, 0.0814], ["Sb", "4e", 0.3308, 0.548, 0.5721], ["Sb", "4e", 0.3441, 0.7438, 0.2581], ["O", "4e", 0.0189, 0.6116, 0.5025], ["O", "4e", 0.102, 0.6709, 0.0418], ["O", "4e", 0.3383, 0.2479, 0.5869], ["O", "4e", 0.3964, 0.6681, 0.4948], ["O", "4e", 0.4578, 0.633, 0.7147], ["O", "4e", 0.4754, 0.6164, 0.004], ["O", "4e", 0.4804, 0.1383, 0.2766], ["I", "4e", 0.0318, 0.0051, 0.7446]], "relaxed_in": "r²SCAN+rVV10", "starting_structure": "a measured one from the Crystallography Open Database"}, "notes_on_the_results": {"notes": ["Band gap by G₀W₀: 4.25 eV, indirect, from Γ to the zone-boundary point k = (0.5, 0, −1). The least direct gap is 4.29 eV, at Γ. Other k-points, in another valley or along a flat band, lie so near an edge in energy that whether the gap is direct is too close to tell. Taken at face value, the valence band is 0.01 eV lower at the zone-boundary point k = (0, 0, 0.5) than at Γ, and the conduction band is 0.03 eV higher at Γ than at the zone-boundary point k = (0.5, 0, −1). In r²SCAN+rVV10 the conduction-band bottom is at Γ, where G₀W₀'s band is too near its own bottom to tell which is lower. Here k is in the reciprocal axes of the conventional cell.", "In r²SCAN without rVV10, G₀W₀'s two edge states lie 3.00 eV apart. With bare exact exchange in place of r²SCAN's exchange and correlation they would lie 9.6 eV apart, so screening takes back 5.3 eV. The quasiparticles' weights Z are 0.78 at the top and 0.81 at the bottom.", "Convergence: 6 k-points, with the screening and the empty bands cut off at 100 eV, give an unconverged 4.13 eV. Extrapolating the mesh, from 2 and 6 points, changes that by +0.01 eV. Extrapolating the basis, by runs with harder PAW files and cutoffs of up to 260 eV on a coarser mesh, and by a remainder that is fitted to higher cutoffs in small cells, changes it by +0.11 eV. An edge lies between the mesh's points, where the correction is interpolated. The numerical error is about ±0.06 eV, mostly from the basis.", "Spin–orbit coupling narrows r²SCAN's gap by 0.18 eV, and with its effect on each edge G₀W₀ would give about 4.08 eV."], "on_the_method": {"caveats": ["An edge lies between the mesh's points, where the correction is interpolated. The numerical error is about ±0.06 eV, mostly from the basis."], "uncertainty_of_the_calculation": {"band gap": "0.06 eV"}}}, "run_times": {"this_calculation": ["G₀W₀@r²SCAN quasiparticle energies with their ground state, 2 runs (52 atoms, 2 k-points, 2,510 bands, 100 eV screening cutoff): 53 to 54 s each on 16 vCPUs (Intel Xeon).", "G₀W₀@r²SCAN quasiparticle energies with their ground state, 4 runs (52 atoms): from 60 s (2 k-points, 2,740 bands, 105 eV screening cutoff) to 22 min (2 k-points, 9,727 bands, 260 eV screening cutoff) on 60 vCPUs (AMD EPYC), summing to 30 min.", "r²SCAN+rVV10 single point with band energies, 2 runs (52 atoms, 12 k-points): 17 s (bands at 1 k-point) and 18 s (bands at 2 k-points) on 16 vCPUs (Intel Xeon).", "r²SCAN single point, 2 runs (52 atoms): 10 s (12 k-points) and 34 s (54 k-points) on 16 vCPUs (AMD EPYC).", "r²SCAN single point with band energies, 3 runs (52 atoms, 12 k-points): from 14 s (bands at 1 k-point) to 56 s (bands at 52 k-points) on 16 vCPUs, summing to 1.9 min.", "r²SCAN+SOC single point with band energies (52 atoms, 12 k-points, with a search for the band edges over many further k-points): 2.0 min on 16 vCPUs (Intel Xeon).", "Together these used 32 vCPU-hours."]}}